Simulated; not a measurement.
{"formula": "CaMgAu6", "space_group": "Pmm2", "property": "orbital make-up of the electronic states", "method": {"name": "r²SCAN, with Löwdin's projections of the states", "program": "our DFT code", "known_error": "In our tests on 61 crystals, our DFT code and VASP agreed within 0.05 eV on a centre and 1 point on a share nine times in ten, but another choice of orbitals often changes a share by 10 to 60% of itself, and typically moves a centre by 0.1 eV, or by 0.3 for an early metal's d and 0.7 for a metal's p."}, "notes": ["Our DFT code projects the states on free atoms' orbitals, made orthogonal by Löwdin's method, and our own script averages over energy, so counts and shares are approximate.", "A shell's centre is the mean energy of the middle 80% of its filled states, over all its element's atoms, and its marks are the means around their 10% and 90% points. Its count includes its share of the bonds, so a formally empty shell has one too.", "Energies are from the Fermi level, and states are counted down to −12 eV. A shell may have gaps between its marks, so its centre is a mean and needn't be a level. Weight in a distant band can pull a mark far out, and the centre too.", "Densities of states are of both spins, and are converged to about 5%, except beside narrow peaks and in dips. Those at the Fermi level are averaged over about 0.1 eV, so beside a steep edge they take in its tail.", "The empty d shell of Ca is projected on for the shares, and not for the counts.", "The d shell of Ca is wide enough to take in part of the neighbours' states, so its weight at the Fermi level can be too high.", "These states are calculated without spin–orbit coupling, which would split Au 5d."], "caution": "Some of these results are doubtful; see the notes after them.", "values": {"filled_shells": {"Au 5d": {"electrons_per_atom": 9.8, "centre_eV": -4.5, "lower_mark_eV": -6.1, "upper_mark_eV": -2.9}}, "states_at_the_fermi_level_per_eV_per_atom": 0.28, "mean_states_per_eV_per_atom_in_ranges_from_the_fermi_level": {"−1.5 to 0 eV": 0.28, "−0.3 to 0 eV": 0.29, "0 to 0.3 eV": 0.29, "0 to 1.5 eV": 0.29}, "shares_at_the_fermi_level_percent": {"Au 5d": 16, "Ca 3d": 13, "the rest": 71}, "states_at_the_fermi_level_per_eV_per_atom_of_its_element": {"Ca 3d": 0.3, "Au 5d": 0.061}}, "structure": {"cell": {"a": 4.857, "b": 5.911, "c": 5.159}, "sites": [["Ca", "1a", 0, 0, 0], ["Mg", "1d", 0.5, 0.5, 0.3214], ["Au", "1b", 0, 0.5, 0.0015], ["Au", "1c", 0.5, 0, 0.353], ["Au", "2g", 0, 0.2606, 0.4947], ["Au", "2h", 0.5, 0.2585, 0.8313]], "relaxed_in": "r²SCAN", "starting_structure": "a calculated one from the Alexandria database"}, "ground_state": {"method": "r²SCAN", "program": "our DFT code", "energy_above_hull_meV_per_atom": 40, "magnetic_order": "none"}, "notes_on_the_results": {"notes": ["Within 1.5 eV of the Fermi level the density of states, per eV and atom and averaged over about 0.1 eV, is highest (0.34) at +0.85 eV. Within 1.5 eV of the Fermi level it is lowest (0.25) at +0.40 eV.", "The rest of the states lies in shells that aren't named, such as most elements' outer s, or in no orbital, as between the atoms. At the Fermi level it is so large that the named shells are a poor description. Most metals' empty p shells aren't projected on, so their neighbours' counts and shares take in part of that weight."]}, "run_times": {"this_property": ["Our DFT code, r²SCAN single point with density of states, 2 runs (8 atoms, 294 k-points, 2,002-point k-mesh for the density of states): 33 to 43 s each on 16 vCPUs (AMD EPYC).", "Of these, the runs added for the analysis of the shells (methods run: r²SCAN) used 8.8 vCPU-minutes.", "Of these, the runs added for the analysis of the Fermi level (methods run: r²SCAN) used 11 vCPU-minutes.", "A calculation may also rest on runs that weren't added for it."]}}